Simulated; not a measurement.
{"formula": "SrBi2Ta2O9", "space_group": "I4/mmm", "property": "vacancy", "of": {"defect": "Bi vacancy", "charge": 0}, "method": {"name": "r²SCAN supercell, relaxed in a fixed cell", "program": "dft", "known_error": "In 25 pure metals the vacancy's energy was 0.3 eV from the measured one on average and up to 1.1 eV off, and five vacancies other than O's in compounds with a gap were 0.2 to 1.1 eV too low; no alloy or metallic compound was checked, and of magnetic compounds only two oxides, whose O vacancies were 0.3 and 0.9 eV too high."}, "notes": ["Only the neutral defect was calculated, though in a crystal with a gap a charged one may cost less.", "The values leave out spin–orbit coupling.", "The remaining notes are on the crystal's structure and ground state.", "A real form can lie above another if it is made at high pressure or temperature. DFT can also misrank two forms, as r²SCAN puts rutile above anatase, and hcp Co above bcc.", "With spin–orbit coupling a gap in r²SCAN is usually too narrow, so it needn't be nearer the real one than the gap without."], "values": {"formation_energy_with_its_atom_put_in_its_element_eV": null, "element_as": null, "change_of_net_moment_muB": null}, "structure": {"cell": {"a": 3.905, "c": 24.673}, "sites": [["Sr", "2a", 0, 0, 0], ["Bi", "4e", 0, 0, 0.2005], ["Ta", "4e", 0, 0, 0.4138], ["O", "2b", 0, 0, 0.5], ["O", "4d", 0, 0.5, 0.25], ["O", "4e", 0, 0, 0.3377], ["O", "8g", 0, 0.5, 0.0774]], "relaxed_in": "r²SCAN", "starting_structure": "a calculated one from the Materials Project"}, "ground_state": {"method": "r²SCAN", "program": "dft", "energy_above_hull_meV_per_atom": 21, "magnetic_order": "none"}, "notes_on_the_results": {"notes": ["Its energy isn't settled. The crystal itself has a lower form, into which the defect lets it relax. With the atom put back, the supercell of 126 atoms relaxes to 11 meV per atom under the crystal, or 1.38 eV in all. There Bi has moved furthest, by 0.46 Å, and to within 0.1 Å the space group is Cm. In a supercell of 126 atoms that repeats every 11.7 Å, the calculation gave 6.10 eV for the vacancy, against rhombohedral Bi (space group R-3m). The vacancy is set against the supercell relaxed without it, which lies 1.38 eV under the undistorted crystal. The cell's net moment changed by 1.00 μB. A lone vacancy's energy in this crystal may be very different, so nothing here counts as a value. A learned potential (PET-OMat) finds the crystal itself ready to distort, as DFT does, so DFT started from the undistorted crystal. There was no general search for other minima, and one may be lower. Four further starting structures for DFT had a new bond between two of the vacancy's anions. One of those gave the lowest form. Its lead over the other forms may include the crystal's own gain.", "The remaining notes are on the crystal's structure and ground state.", "The crystal lies 21 meV per atom above another structure of this formula, a measured one (COD 1525918) in space group Cmc2_1.", "Without spin–orbit coupling, a wide gap in r²SCAN of an oxide of Bi is typically within about 10% of the measured edge of absorption."]}, "run_times": {"this_property": ["The learned potential PET-OMat, relaxations of a supercell with a vacancy (125 atoms, 1 defect position): 2.8 min on 16 vCPUs (Intel Xeon).", "r²SCAN relaxation in a fixed cell, 11 runs (9 k-points): from 2.5 min (125 atoms, 12 steps) to 9.1 min (125 atoms, spin-polarised, 11 steps) on 16 vCPUs (AMD EPYC), summing to 52 min.", "r²SCAN single point, 12 runs: from 1.8 min (125 atoms, 9 k-points, spin-polarised) to 5.2 min (125 atoms, 16 k-points, spin-polarised) on 16 vCPUs (AMD EPYC), summing to 31 min.", "r²SCAN single point, 2 runs (14 atoms): 8 s (81 k-points) and 8 s (144 k-points) on 4 vCPUs.", "Together these used 23 vCPU-hours.", "Its runs, timed or not, include those on the perfect crystal, but not any shared ones behind its element's energy."]}}